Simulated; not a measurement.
{"formula": "SrAuSi3", "space_group": "I4mm", "property": "relaxed structure and ground state", "method": {"name": "r²SCANh", "program": "dft", "in_general": "The crystal is relaxed with density functional theory in a plane-wave PAW code, using r²SCANh, a hybrid of r²SCAN with a tenth of exact exchange, with spin. DFT starts from a learned potential's guess (PET-MAD or PET-OMat) where that lies near the starting structure, and from the starting structure too where the guess goes far. A few collinear magnetic orders are tried wherever a moment survives, and the relaxation keeps the starting symmetry unless such an order lowers it. All this is at 0 K, for perfectly ordered crystals, without zero-point energy, spin–orbit coupling, a Hubbard U or long-range dispersion forces. Here r²SCAN relaxes each crystal first and searches its magnetic orders. r²SCANh then relaxes it again on a coarser k-mesh, and its energy is corrected to the usual mesh by the change that r²SCAN shows between the two. That leaves an error of about 2 meV per atom in an insulator, and up to 20 in a metal. Where both functionals give a crystal no moments and a gap of over 0.15 eV, and r²SCAN shows that the coarser mesh displaces its structure, that is corrected in the same way."}, "notes": ["r²SCANh began from r²SCAN's result, and ran on a coarser k-mesh. Its energy is corrected to the usual mesh by the change that r²SCAN shows between the two, which in a metal leaves it uncertain by 5 to 20 meV per atom."], "structure": {"cell": {"a": 4.404, "c": 9.964}, "sites": [["Sr", "2a", 0, 0, 0], ["Au", "2a", 0, 0, 0.3649], ["Si", "2a", 0, 0, 0.6179], ["Si", "4b", 0, 0.5, 0.2419]], "relaxed_in": "r²SCANh", "starting_structure": "a calculated one from the Materials Project", "before_relaxation": {"space_group": "I4mm", "cell": {"a": 4.428, "c": 9.91}, "sites": [["Sr", "2a", 0, 0, 0], ["Au", "2a", 0, 0, 0.3658], ["Si", "2a", 0, 0, 0.6205], ["Si", "4b", 0, 0.5, 0.2432]]}}, "values": {"volume_Å3_per_atom": 19.32, "density_g_per_cm3": 6.34, "formation_energy_eV_per_atom": -0.369, "band_gap_eV": 0.0, "magnetic_order": "none"}, "notes_on_the_results": {"notes": ["Relaxed SrAuSi₃: space group I4mm, 5 atoms in the primitive cell, 19.32 Å³ per atom, 6.34 g/cm³", "Neighbours: Sr has 12 Si (4 at 3.26, 4 at 3.33 and 4 at 3.39 Å) and 4 Au at 3.39 Å [1 more Si at 3.81 Å]. Au has 5 Si at 2.52 Å and 4 Sr at 3.39 Å. Si1 has 1 Au at 2.52 Å, 4 Si at 2.52 Å and 4 Sr at 3.33 Å [1 more Sr at 3.81 Å]. Si2 has 2 Au at 2.52 Å, 2 Si at 2.52 Å and 4 Sr (2 at 3.26 and 2 at 3.39 Å) [4 more Si at 3.11 Å].", "Formation energy: −0.369 eV per atom, from fcc Sr (space group Fm-3m, ferromagnetic in the lowest state that our search found in r²SCANh, unlike the real metal; the moments lower it by about 15 meV per atom), fcc Au (space group Fm-3m) and Si (space group Fd-3m).", "Magnetism: no moments.", "r²SCAN had relaxed the crystal to 19.41 Å³ per atom.", "Band gap (r²SCANh): none, so it is a metal."]}, "run_times": {"this_calculation": ["r²SCAN single point, 6 runs (5 atoms): from 6 s (147 k-points) to 12 s (972 k-points) on 4 vCPUs (AMD EPYC), summing to 50 s.", "r²SCAN relaxation (5 atoms, 400 k-points, 4 steps): 11 s on 4 vCPUs (AMD EPYC).", "r²SCANh relaxation (5 atoms, 147 k-points, 4 steps): 5.2 min on 16 vCPUs (Intel Xeon).", "Together these used 88 vCPU-minutes."]}}